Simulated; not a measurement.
{"formula": "Ti4MoN4", "space_group": "I4/m", "property": "relaxed structure and formation energy", "method": {"name": "r²SCAN", "program": "dft", "known_error": "On compounds other than oxides and halides in our tests, it missed measured formation enthalpies by 0.06 eV per atom and volumes by 1.6% on average. Its competing phases and elements may have used any of our builds. Put on one zero, their energies agreed within 0.13 meV per atom in nine of ten, but about one magnetic run in fifty ended in another state."}, "notes": ["A learned potential took the relaxation's first steps, and DFT finished it. No distortion of lower symmetry was looked for, except any that an order of spins or orbitals brings, so the crystal may be unstable against one.", "The hull is built from a list of measured and predicted phases of these elements, in the same method. Most of those were relaxed by a learned potential and then loosely by DFT, which in a few left the potential's cell as it was.", "In our tests the cohesive energies of 22 transition metals missed by 0.4 eV per atom on average, and a compound carries its elements' errors in proportion.", "The states at the Fermi level are averaged over about 0.1 eV.", "The formation energy is relative to ω-Ti (lower in r²SCAN than its usual form), bcc Mo and N₂ molecules.", "Our list of phases has no other structure of this formula, so none was compared."], "values": {"formation_energy_eV_per_atom": -1.629, "energy_above_hull_meV_per_atom": 98, "cohesive_energy_eV_per_atom": 6.46, "band_gap_eV": 0.0, "states_at_fermi_level_per_eV_per_atom": 0.29, "unenhanced_sommerfeld_coefficient_mJ_per_K2_per_mol_of_atoms": 0.67, "density_g_per_cm3": 6.1, "volume_Å3_per_atom": 10.39, "magnetic_order": "none", "dimensions_of_bonding": 3, "is_polar": false, "nearest_neighbours_Å": {"Ti–N": 2.07, "Mo–N": 2.14}, "neighbours": {"Ti": "5 N (2 at 2.07, 1 at 2.09 and 2 at 2.12 Å), 9 Ti at 2.93 to 3.03 Å and 3 Mo (1 at 2.94 and 2 at 3.01 Å)", "Mo": "4 N at 2.14 Å and 12 Ti (4 at 2.94 and 8 at 3.01 Å)", "N": "5 Ti (2 at 2.07, 1 at 2.09 and 2 at 2.12 Å) and 1 Mo at 2.14 Å"}, "lowest_mixture_of_other_formulas": [{"formula": "TiN", "space_group": "Fm-3m", "share_of_atoms": 0.889, "formation_energy_eV_per_atom": -1.943, "structure_is_from": "the Materials Project"}, {"formula": "Mo", "share_of_atoms": 0.111}], "energy_above_that_mixture_meV_per_atom": 98}, "structure": {"cell": {"a": 6.643, "c": 4.238}, "sites": [["Ti", "8h", 0.1948, 0.3969, 0], ["Mo", "2a", 0, 0, 0], ["N", "8h", 0.1027, 0.695, 0]], "relaxed_in": "r²SCAN", "before_relaxation": {"source": "a calculated one from the Alexandria database", "space_group": "I4/m", "cell": {"a": 6.681, "c": 4.26}, "sites": [["Ti", "8h", 0.1933, 0.3956, 0], ["Mo", "2a", 0, 0, 0], ["N", "8h", 0.1028, 0.6956, 0]]}}, "notes_on_the_results": {"notes": ["Through its 5 N, Ti shares edges with 7 Ti and 1 Mo, and corners with 6 Ti (Ti–N–Ti 93 to 180°) and 3 Mo. Through its 4 N, Mo shares edges with 4 Ti, and corners with 12 Ti.", "No lower state came from starting with parallel or opposed spins.", "Its electrons could fill whole bands, but these overlap the next by at least 1.59 eV."]}, "run_times": {"relaxation_and_ground_state": ["The learned potential PET-MAD, first guess at the structure, which DFT may not use (9 atoms): 11 s on 4 vCPUs (Intel Xeon).", "r²SCAN single point, 8 runs: from 8 s (9 atoms, 360 k-points, spin-polarised, light settings) to 38 s (18 atoms, 180 k-points, spin-polarised, light settings) on 4 vCPUs, summing to 2.3 min.", "r²SCAN single point (18 atoms, 180 k-points, spin-polarised, light settings): 15 s on 16 vCPUs (AMD EPYC).", "r²SCAN relaxation (9 atoms, 384 k-points, 5 steps): 9 s on 4 vCPUs (AMD EPYC 9R45).", "r²SCAN single point with band energies (9 atoms, 500 k-points, bands at 366 k-points): 16 s on 4 vCPUs (Intel Xeon 6975P-C).", "Together these used 15 vCPU-minutes."]}}